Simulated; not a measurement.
{"formula": "BaCaCdSe3", "space_group": "Cmcm", "property": "effective masses", "method": {"name": "r²SCAN+rVV10 without spin–orbit coupling or phonons, as the bare bands' conductivity masses, averaged over each edge's carriers at 300 K", "program": "The DFT code and BoltzTraP2 26.3.1", "known_error": "In our tests against HSE06 with spin–orbit coupling, r²SCAN's mean masses were 8% off for the electrons of 12 semiconductors and 13% off for the holes of nine, which were mostly too light."}, "notes": ["A carrier's mass is the harmonic mean over directions.", "The distance to the next band is the least at one k-point, among the states within 0.1 eV of the edge.", "The remaining notes are on the crystal's structure and ground state.", "The gap in r²SCAN+rVV10 is typically 20 to 30% too narrow, by our tests."], "structure": {"cell": {"a": 4.349, "b": 14.299, "c": 10.944}, "sites": [["Ba", "4c", 0, 0.2478, 0.25], ["Ca", "4a", 0, 0, 0], ["Cd", "4c", 0, 0.5282, 0.25], ["Se", "4c", 0, 0.9198, 0.25], ["Se", "8f", 0, 0.3621, 0.5602]], "relaxed_in": "r²SCAN+rVV10", "starting_structure": "a calculated one from the Open Quantum Materials Database"}, "values": {"electron_mass_mₑ": 0.36, "electron_masses_by_direction_mₑ": {"along a": 0.26, "along c": 0.4, "along b": 0.5}, "electron_density_of_states_mass_mₑ": 0.42, "effective_density_of_conduction_states_at_300_K_per_cm3": 6.8e+18, "conduction_bottom_at": "Γ", "distance_to_the_next_conduction_band_eV": 0.21, "hole_mass_mₑ": 0.92, "hole_masses_by_direction_mₑ": {"along c": 0.53, "along a": 1.2, "along b": 1.9}, "hole_density_of_states_mass_mₑ": 1.3, "effective_density_of_valence_states_at_300_K_per_cm3": 3.6e+19, "valence_top_at": "Γ", "distance_to_the_next_valence_band_eV": 0.0}, "ground_state": {"method": "r²SCAN+rVV10", "program": "dft", "energy_above_hull_meV_per_atom": 40, "magnetic_order": "none"}, "run_times": {"this_property": ["r²SCAN+rVV10 single point with band energies, 6 runs (12 atoms, 48 k-points): from 8 s (bands at 42 k-points) to 27 s (bands at 320 k-points) on 16 vCPUs (Intel Xeon), summing to 1.9 min.", "BoltzTraP2, band interpolation and Boltzmann transport (12 atoms, 7 bands, 518 irreducible k-points): 11 s on 4 vCPUs (AMD EPYC).", "Together these used 30 vCPU-minutes."]}}